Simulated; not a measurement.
{"formula": "MgRh2IrO6", "space_group": "R3", "property": "refractive index and optical absorption", "method": {"name": "r²SCAN by independent particles, moved to HSE06's gap, without excitons, local fields, phonons or spin–orbit coupling", "program": "dft", "known_error": "We have no test on magnets, and in our tests on 54 other crystals with direct gaps over 1.2 eV, it missed the refractive index measured below the gap by 3% on average."}, "notes": ["Spin–orbit coupling, which is left out, may change the gap and this spectrum.", "The onsets share the error of HSE06's gap. In our one test on a magnet of a 4d or 5d metal HSE06's gap was about 2 eV wider than the measured one, and in 44 magnetic insulators of 3d metals it missed by 0.7 eV on average.", "The remaining notes are on the crystal's structure and ground state.", "With spin–orbit coupling a gap in r²SCAN is usually too narrow, so it needn't be nearer the real one than the gap without.", "The magnetic orders were compared without spin–orbit coupling, which is strong on Ir, and can change which is lowest.", "r²SCAN can choose the wrong magnetic order, or give one to a crystal that really has none."], "caution": "Some of these results are doubtful; see the notes after them.", "values": {"refractive_index_at_long_wavelengths": 3.11, "electronic_permittivity": 9.65, "refractive_index_at_589_nm": 2.83, "refractive_index_at_589_nm_by_polarisation": {"across c": 3.2, "along c": 2.65}, "birefringence_at_long_wavelengths": 0.295, "birefringence_at_589_nm": 0.548, "abbe_number": null, "onset_of_direct_absorption_at_1_per_μm_eV": 1.81, "onset_above_band_gap_eV": 0.04, "onset_of_direct_absorption_at_10_per_μm_eV": 1.81, "direct_absorption_at_589_nm_per_μm": 27, "efficiency_of_an_ideal_solar_cell_0.5_μm_thick_by_direct_absorption_percent": 26.2}, "structure": {"cell": {"a": 5.166, "c": 13.683}, "sites": [["Mg", "3a", 0, 0, 0], ["Rh", "3a", 0, 0, 0.2], ["Rh", "3a", 0, 0, 0.7048], ["Ir", "3a", 0, 0, 0.511], ["O", "9b", 0.0069, 0.3135, 0.1061], ["O", "9b", 0.0289, 0.6674, 0.2701]], "relaxed_in": "r²SCAN", "starting_structure": "a calculated one from the Alexandria database"}, "ground_state": {"method": "r²SCAN", "program": "dft", "energy_above_hull_meV_per_atom": 65, "magnetic_order": "antiferromagnetic"}, "notes_on_the_results": {"notes": ["Every transition is moved up by 1.23 eV, which makes the least direct gap 1.81 eV, as in HSE06. The band gap in HSE06 is 1.78 eV, and without phonons nothing is absorbed between the two.", "The transition across r²SCAN's least direct gap is weak: its Kane energy 2|p|²/m is 0.04 eV, as a mean over polarisations (0.01 across c and 0.10 along c). No transition at that point up to 3.0 eV higher has a mean Kane energy of 1 eV. But absorption is strong just above that gap, so the transition across the least direct gap doesn't describe the edge.", "Up to 9 eV, the mean ε₂, smoothed by 0.1 eV, has peaks of 9.2 at 2.0 eV, 11 at 3.5 eV, 6.6 at 6.7 eV and 6.7 at 8.2 eV.", "Light of 589 nm lies above the direct gap, so the index there is the real part of a complex one, which we haven't tested and which can change fast with the wavelength. The mean index doesn't rise from 656 nm to 486, where it is 3.76 and 3.34, so it has no Abbe number.", "Sunlight (AM1.5G) offers 20.2 mA/cm² above the band gap of 1.78 eV, of which a film 500 nm thick on a mirror, with no reflection at its front, absorbs 19.3. With only the radiative loss of a perfect absorber with that gap, a film's efficiency would be 26.2%. That is as uncertain as the absorption near the edge.", "The shift exceeds the gap that it corrects, so the strength of the absorption near the edge is uncertain. Where that absorption is strong, the index is uncertain too, even at long wavelengths. In a magnet one shift for all transitions is crude, and those within an ion's own shell, which colour many such crystals, are missing. If p, d or f levels of Ir form a band edge, spin–orbit coupling mixes them, which can brighten a weak or forbidden transition, though not one that parity forbids.", "HSE06 can hold up moments and open a false gap in a compound of a 4d or 5d metal that is really a metal, as many ruthenates and molybdates are.", "The remaining notes are on the crystal's structure and ground state.", "Without a U, the gap in r²SCAN of a compound with moments on an open d shell can be several times too narrow."]}, "run_times": {"this_property": ["HSE06 single point with band energies (20 atoms, 32 k-points, bands at 3 k-points, spin-polarised): 3.0 min on 16 vCPUs (Intel Xeon).", "r²SCAN single point with independent-particle optics (20 atoms, 500 k-points, 178 bands, k·p interpolation between the k-points, spin-polarised): 2.3 min on 16 vCPUs (AMD EPYC).", "r²SCAN single point with independent-particle optics (20 atoms, 500 k-points, 1 k-point for the optics, 55 empty bands, spin-polarised): 65 s on 16 vCPUs (AMD EPYC).", "Together these used 1.7 vCPU-hours."]}}